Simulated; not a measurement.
{"material": "amorphous Zr₆₃Si₂₃Ba₁₄ oxide", "nominal_atomic_percent": {"Ba": 4.9, "O": 65.03, "Si": 8.04, "Zr": 22.03}, "how_its_cells_were_made": "The learned potential PET-MAD-S 1.6 cooled 6 melts of about 100 atoms (starting temperature 3900 to 4400 K) at 87 to 98 K/ps, with its pressure corrected to DFT's, to 45% of their starting temperature, and then to 300 K in a few ps. VASP, in r²SCAN+rVV10 without spin, then relaxed each glass's atoms and volume at 0 K. Springs kept the hot anions from pairing. So fast a quench leaves more disorder than a real glass has, and the composition may really crystallise or unmix.", "cell": "Number 5 of 6. One cell's values scatter about the glass's.", "atoms_in_the_cell": {"Ba": 5, "O": 65, "Si": 8, "Zr": 22}, "structure": {"method": "A learned potential's quench, last relaxed in r²SCAN+rVV10 by our DFT code.", "cubic_cell_side_angstrom": 11.025, "positions_angstrom": {"Ba": [[2.89, 3.9, 8.02], [1.54, 0.42, 8.74], [7.99, 7.78, 10.22], [8.46, 9.09, 6.2], [1.73, 8.04, 5.59]], "O": [[5.41, 2.33, 8.03], [2.41, 1.54, 1.7], [8.86, 9.26, 1.28], [1.05, 7.3, 1.04], [10.22, 9.7, 9.38], [6.26, 8.36, 7.33], [7.27, 6.04, 2.4], [5.51, 0.72, 2.53], [6.09, 0.59, 5.07], [6.96, 3.1, 1.82], [9.27, 0.44, 5.09], [7.79, 3.01, 4.85], [5.81, 10.79, 7.92], [0.46, 0.52, 3.37], [10.86, 2.15, 7.57], [0.37, 4.65, 1.72], [6.1, 6.14, 10.9], [8.33, 1.63, 7.87], [2.89, 2.23, 9.93], [9.61, 6.35, 0.97], [2.24, 5.95, 3.49], [7.9, 2.49, 10.27], [3.46, 7.96, 0.09], [0.67, 10.83, 5.74], [10.72, 8.08, 7.3], [4.83, 8.11, 4.62], [4.35, 9.21, 9.19], [10.89, 2.82, 4.92], [1.5, 8.75, 3.05], [4.58, 6.32, 2.38], [3.39, 10.65, 0.23], [10.65, 6.69, 3.49], [3.97, 5.5, 5.68], [3.88, 7.94, 7.23], [9.23, 3.76, 0.8], [1.71, 6.29, 7.92], [3.05, 0.21, 4.01], [7.14, 4.76, 8.96], [8.53, 1.08, 1.41], [10.73, 7.1, 9.63], [4.23, 3.55, 2.04], [5.78, 9.14, 0.42], [1.67, 8.81, 8.96], [7.09, 7.05, 4.77], [2.11, 3.46, 4.21], [9.37, 4.54, 3.3], [3.89, 9.21, 2.44], [4.21, 10.17, 6.28], [0.42, 10.07, 1.04], [2.48, 5.64, 10.35], [2.73, 1.6, 6.63], [10.57, 1.43, 10.3], [8.63, 6.58, 7.75], [10.11, 9.28, 4.05], [4.76, 5.83, 8.58], [5.16, 3.88, 10.59], [5.73, 0.99, 10.96], [6.64, 9.53, 3.06], [5.89, 4.43, 3.72], [0.24, 5.51, 5.85], [7.82, 10.65, 10.28], [10.86, 4.52, 9.3], [6.8, 5.19, 6.36], [4.57, 2.67, 4.94], [9.11, 4.18, 7.25]], "Si": [[4.94, 9.35, 7.59], [4.27, 9.35, 10.86], [7.86, 5.17, 7.57], [5.71, 5.11, 9.69], [0.1, 8.48, 8.84], [9.76, 4.96, 1.77], [8.15, 2.56, 0.84], [10.62, 10.74, 4.5]], "Zr": [[4.75, 1.24, 6.54], [10.7, 5.9, 7.69], [5.34, 6.8, 6.22], [1.7, 1.55, 4.87], [3.92, 1.99, 0.47], [6.12, 7.63, 3.04], [7.65, 5.08, 4.3], [5.74, 4.81, 1.46], [9.35, 2.21, 6.05], [2.11, 10.69, 2.08], [10.57, 8.21, 2.27], [9.76, 2.74, 9.09], [6.74, 1.13, 9.13], [0.46, 4.79, 4.02], [4.8, 10.21, 4.08], [3.07, 7.24, 9.08], [6.13, 2.24, 3.78], [6.84, 10.68, 1.22], [0.64, 5.67, 10.92], [9.8, 10.76, 0.11], [2.76, 7.46, 2.09], [3.74, 4.55, 3.91]]}}, "density": {"method": "The volume that VASP's r²SCAN+rVV10 gave after the learned potential's quench.", "known_error": "It was 4% from the measured density (root mean square) in 45 oxide glasses and dense films.", "g_per_cm3": 4.9}, "thermal_conductivity": {"method": "Calculated by the harmonic theory of Allen and Feldman, in r²SCAN+rVV10 without spin, by our plane-wave PAW DFT code. That relaxed the cell's atoms again at its volume, to 0.003 eV/Å, and found its force constants by perturbation theory, at 500 eV and Γ. They were interpolated to 4×4×4 wavevectors, with the long-ranged forces of the Born charges. A mode's diffusivity sums its couplings to the others by the heat flux, and we gave that sum's delta function a Gaussian's standard deviation of 1.2 meV, which is four spacings of the lower half of the modes. The modes have Bose–Einstein statistics, and the structure is frozen at every temperature. Anharmonicity, the long free paths of sound waves, any electrons' heat and a film's interfaces are left out.", "known_error": "It usually reads low, and it failed its check on films. For about 55 bulk oxide glasses at room temperature, it gave a median 0.8 of the measured value, and 0.65 to 1.1 for eight in ten. About a quarter of those were measured as diffusivities, which we multiplied by our own heat capacities. For 19 oxide and nitride films the median was 0.8 too, but that range was 0.5 to 1.6, and it predicted the changes between one laboratory's films no better than assuming none. In–Zn and In–Ga–Zn oxides read 0.45 to 0.75, and no oxide of Hf or Zr could be checked. Other temperatures are nearly unchecked, and the cold values can be much lower still, as Si₃N₄'s was at 100 K.", "at_300_k_w_per_m_k": 0.784, "along_x_y_and_z_at_300_k_w_per_m_k": [0.722, 0.815, 0.814], "by_temperature_w_per_m_k": {"100 K": 0.391, "150 K": 0.545, "200 K": 0.654, "250 K": 0.73, "300 K": 0.784, "400 K": 0.851, "500 K": 0.889, "600 K": 0.912}}, "dielectric_response": {"method": "Perturbation theory in r²SCAN+rVV10 by our DFT code, on a shifted 2×2×2 mesh, with the ions' part from the harmonic modes at Γ. One soft mode can dominate that part in a cell.", "known_error": "These weren't themselves checked against measurements. In 356 oxide cells both constants were a median 2% above those of a method in VASP, whose static constant erred by about 25% against measured oxides. That one was 1.6 to 1.8 times too high for five of nine films with much La or Zr, and only 0.4 to 0.6 of the four highest measured constants, those of Nb₂O₅, SrTa₂O₆, LaLuO₃ and a bismuth borate.", "electronic_dielectric_constant": 3.9, "static_dielectric_constant": 16.9, "mean_born_charges_e": {"Ba": 2.81, "O": -2.3, "Si": 3.42, "Zr": 4.92}}, "run_times": ["r²SCAN+rVV10 relaxation, perturbation theory with a field and Allen–Feldman sums in our DFT code (100 atoms): 560 s on 16 vCPUs (AMD EPYC)."]}